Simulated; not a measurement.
{"formula": "Li2Sr3", "space_group": "P4_2/mnm", "property": "surface energy and work function", "of": {"face": "(1 0 0)", "termination": "Sr, with Sr at 0.60 Å and 2 Li at 0.95 Å beneath it as cut"}, "method": {"name": "r²SCAN on a slab", "program": "dft", "known_error": "In our r²SCAN tests, work functions were 0.2 eV too low on average and up to 0.7 (37 faces of 16 crystals), and five elements' mean surface energies within 21% of measurement; compounds' are untested."}, "notes": ["The surface stress is rough: in our test on one face of a metal, it went from 0.8 to 1.9 N/m with the mesh and the thickness.", "The cut breaks 13.9 Li–Sr (3.66 to 4.00 Å) and 13.9 Sr–Sr (4.15 to 4.53 Å) bonds per nm², for the two new faces together.", "The slab is bare and stoichiometric. A learned potential (PET-OMat) chose its cut and starting positions, from which r²SCAN relaxed it. A reconstruction may have been missed, and no other thickness was tried."], "values": {"surface_energy_J_per_m2": 0.44, "work_function_eV": 2.68, "tensile_surface_stress_averaged_over_directions_N_per_m": 0.2, "outer_atoms_move_out_from_slab_middle_A": {"Sr": -0.08}}, "structure": {"cell": {"a": 9.83, "c": 8.804}, "sites": [["Li", "8j", 0.1137, 0.1137, 0.1818], ["Sr", "4d", 0, 0.5, 0.25], ["Sr", "4f", 0.3506, 0.3506, 0], ["Sr", "4g", 0.2105, 0.7895, 0]], "relaxed_in": "r²SCAN", "starting_structure": "a measured one from the Crystallography Open Database", "slab": {"atoms": 40, "thickness_A": 19.7, "surface_cell": {"a": 8.8, "b": 9.83, "gamma": 90.0}}}, "ground_state": {"method": "r²SCAN", "program": "dft", "energy_above_hull_meV_per_atom": 0, "magnetic_order": "none"}, "notes_on_the_results": {"notes": ["Another cut of this face gives 0.43 J/m²."]}, "run_times": {"this_property": ["The learned potential PET-OMat, first guess at the structure, which DFT may not use (20 atoms): 9 s on 4 vCPUs (Intel Xeon).", "The learned potential PET-OMat, screening and relaxations of candidate slabs, 3 runs (at most 112 atoms): from 45 s (1 face) to 3.4 min (14 faces) on 16 vCPUs, summing to 5.5 min.", "r²SCAN relaxation in a fixed cell, 7 runs (cell with vacuum): from 83 s (40 atoms, 16 k-points, 4 steps) to 4.2 min (80 atoms, 8 k-points, 4 steps) on 16 vCPUs (Intel Xeon), summing to 18 min.", "r²SCAN single point, 12 runs: from 34 s (20 atoms, 294 k-points) to 3.8 min (80 atoms, 18 k-points, cell with vacuum) on 16 vCPUs (Intel Xeon), summing to 21 min.", "Together these used 12 vCPU-hours.", "These runs were for 7 cuts of its faces together."]}}